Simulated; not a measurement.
{"formula": "AgAlSeS", "space_group": "Cc", "property": "point defect", "of": {"defect": "S on Se's site"}, "method": {"name": "r²SCAN supercell at one k-point, searched from several starting structures in PBEsol, corrected for its size, and set against HSE06's band edges", "program": "VASP 6.6.1, with our DFT code for the band edges and the permittivity, and pydefect 0.10.1 for the correction", "known_error": "This sort of defect wasn't checked systematically, but donors' levels deeper than 0.1 eV were 0.4 eV from measured ones on average, and anion vacancies' 0.6 eV; formation energies were 0.5 eV off for Schottky and Frenkel pairs, nearly all in halides, and a like calculation of neutral oxygen vacancies was 0.8 eV off."}, "notes": ["Charges from +2 to −2 were calculated, in a supercell of 48 atoms whose images lie 10.7 Å apart. There, at one mean-value k-point, away from Γ, VASP relaxed 15 defect structures with PBEsol, and then, with r²SCAN, the best at each charge that the defect held. A relaxation stops, often at its first step in the second functional, once it is predicted to gain under 4 meV more in the first or 8 meV in the second, and that gain is counted. One that runs out of steps may have up to 50 meV left. The size correction (after Kumagai and Oba) uses a static permittivity of 7.8 to 8.3 by axis.", "An electron that might trap itself beside it wasn't sought. Only the nearest neighbours are listed, so longer bonds may be left out.", "The remaining notes are on the crystal's structure and ground state.", "r²SCAN puts Cu's and Ag's filled d levels too high, so such a compound's gap is typically 0.6 to 1.1 eV too narrow, and can close."], "caution": "Some of these results are doubtful; see the notes after them.", "values": {"stable_charges": null, "transition_levels": null, "formation_energy_with_fermi_level_at_valence_band_top_eV": null, "formation_energy_with_fermi_level_in_mid_gap_eV": null}, "structure": {"cell": {"a": 8.291, "b": 8.303, "c": 6.677, "beta": 127.36}, "sites": [["Ag", "4a", 0, 0.1414, 0], ["Al", "4a", 0.016, 0.3799, 0.5011], ["Se", "4a", 0.1545, 0.1399, 0.747], ["S", "4a", 0.1173, 0.4013, 0.2543]], "relaxed_in": "r²SCAN", "starting_structure": "a calculated one, made by putting other elements into a structure from the Materials Project or the Crystallography Open Database and relaxing it with the learned potential PET-OMat"}, "ground_state": {"method": "r²SCAN", "program": "our DFT code", "energy_above_hull_meV_per_atom": 4, "magnetic_order": "none"}, "notes_on_the_results": {"notes": ["The band edges are HSE06's, by our DFT code, 2.7 eV apart. Aligned by the mean electrostatic potential, HSE06's valence-band top lies 0.47 eV below r²SCAN's, and its conduction-band bottom 0.11 eV above r²SCAN's, whose gap is 2.10 eV with the supercell's settings. Unless it is said below, a deep level stays put while those edges move, so its depth changes by that edge's shift.", "The defect's levels aren't settled, since at a charge of +2 the whole cell rearranged. Started from the same rearrangement, the perfect supercell gains nothing that matters in PBEsol, so the rearrangement is the defect's own, and reaches too far for this cell.", "The study goes on without counting those runs of the defect, so none of the numbers below is settled. That leaves no calculated state at a charge of +2, though one there may be stable. It may lie far lower, so any formation energy below may be far too high, and any charge beyond those that were calculated is a guess. The states that are counted give no level in the gap.", "At a charge of 0, it has 2 Al at 2.27 Å and 2 Ag at 2.58 to 2.61 Å, where Se had 2 Al at 2.39 Å and 2 Ag at 2.68 Å.", "Formation energy, not settled: 0.03 eV with the Fermi level in mid-gap (0.03 eV at the valence-band top and 0.03 eV at the conduction-band bottom), under the conditions of growth that favour the defect most, with chemical potentials, counted from the elements at 0 K, of −0.34 eV for S and 0.00 eV for Se, in equilibrium with solid AgAlS₂ from the Materials Project and solid AgAlSe₂ from the Materials Project. These energies put the crystal 4 meV per atom above its competing phases of other formulas, which is within the functional's error, so it is taken as level with them, which narrows the chemical potentials' range or fixes them.", "At a charge of +2 at least one starting structure didn't settle, or rearranged the whole cell, and is left out.", "These further numbers aren't settled. A state at a charge of +2 isn't counted, since the whole cell rearranged. If it is counted, then by r²SCAN's own states, at +2 and 0, the uncounted state at a charge of +2 misses being stable by 1.67 eV."]}, "run_times": {"this_property": ["Our DFT code, r²SCAN single point (8 atoms, 60 k-points): 10 s on 4 vCPUs (AMD EPYC).", "Our DFT code, HSE06 single point with band energies (8 atoms, 60 k-points, bands at 3 k-points): 54 s on 16 vCPUs (AMD EPYC).", "Our DFT code, r²SCAN single point with band energies (8 atoms, 5×5×5 k-mesh, bands at 4 k-points): 14 s on 4 vCPUs (AMD EPYC).", "Our DFT code, r²SCAN DFPT Γ-point phonons, permittivity and Born charges with their ground state (8 atoms, 80 k-points, further k-points of its own for the field's response): 42 s on 16 vCPUs (AMD EPYC).", "pydefect, finite-size charge corrections, 13 runs: 2 to 3 s each on 4 vCPUs (AMD EPYC), summing to 28 s.", "Its runs, timed or not, include those on the perfect crystal, and any on an element, but not those behind its hull of competing phases."]}}